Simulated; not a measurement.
{"formula": "YGaO3", "space_group": "Pnma", "property": "point defect", "of": {"defect": "interstitial H"}, "method": {"name": "DD-RSH-CAM supercell at one k-point, with the atoms held where r²SCAN left them after a search in PBEsol, and corrected for its size", "program": "VASP 6.6.1, with our DFT code for the band gap and the permittivities, and pydefect 0.10.1 for the correction", "known_error": "Hydrogen's levels were 0.13 eV from measured ones on average in eight semiconductors, though in wide gaps it came out deep where a shallow state is also seen."}, "notes": ["Charges from +1 to −1 were calculated, in a supercell of 80 atoms whose images lie 10.5 Å apart. There, at one mean-value k-point, away from Γ, VASP relaxed twelve defect structures with PBEsol, and then, with r²SCAN, the best at each charge that the defect held. A relaxation stops, often at its first step in the second functional, once it is predicted to gain under 4 meV more in the first or 8 meV in the second, and that gain is counted. One that runs out of steps may have up to 50 meV left. The size correction (after Kumagai and Oba) uses a static permittivity of 17.5 to 19.9 by axis.", "VASP then ran DD-RSH-CAM on four of the defect's structures and on the perfect cell, with the atoms held. Those are the states that were stable in r²SCAN or might become so, and the hybrid hasn't tested any other charge. The valence-band top is the perfect cell's highest level, moved by r²SCAN's step from its k-point to the true top, and the gap of 7.0 eV is DD-RSH-CAM's by our DFT code. DD-RSH-CAM's share of exact exchange falls from 100% at short range to 24% at long range, which is the inverse of the crystal's electronic permittivity, and is half way between at 0.3 Å.", "Only its likeliest places were calculated, so a lower one may have been missed. Only the nearest neighbours are listed, so longer bonds may be left out.", "In our tests on nine oxides of Zn, Cd or main-group metals, DD-RSH-CAM's gap was always wider than the measured one, by 0.7 eV on average. So this gap may be too wide, and levels may lie nearer one edge or both than is given.", "The remaining notes are on the crystal's structure and ground state.", "The gap in r²SCAN is typically 20 to 30% too narrow, by our tests."], "structure": {"cell": {"a": 5.536, "b": 7.545, "c": 5.256}, "sites": [["Y", "4c", 0.0671, 0.25, 0.4821], ["Ga", "4a", 0, 0, 0], ["O", "4c", 0.4651, 0.25, 0.6057], ["O", "8d", 0.197, 0.5543, 0.6952]], "relaxed_in": "r²SCAN", "starting_structure": "a calculated one from the Materials Cloud three-dimensional crystals database, as copied in the data set Massive Atomic Diversity"}, "values": {"host_band_gap_eV": 7.0, "stable_charges": [1, -1], "transition_levels": [{"charges": "+1/-1", "above_valence_band_eV": 5.71, "below_conduction_band_eV": 1.3}]}, "ground_state": {"method": "r²SCAN", "program": "our DFT code", "energy_above_hull_meV_per_atom": 31, "magnetic_order": "none"}, "notes_on_the_results": {"notes": ["As the Fermi level rises through the gap, the defect's charge goes from +1 to −1. (+1/−1) lies 5.71 eV above the valence-band top and 1.30 eV below the conduction-band bottom. It takes more than one electron at once (negative U), and there the charge 0 lies 1.13 eV higher.", "Counting from the valence-band top, the study from r²SCAN's energies, in HSE06's gap of 5.8 eV, has (+1/−1) at 4.72 eV. That puts (+1/−1) 1.10 eV below HSE06's conduction-band bottom.", "At a charge of +1, it has 1 O at 0.98 Å. At a charge of −1, it has 2 Y at 1.89 to 1.96 Å and 2 O at 2.03 to 2.11 Å."]}, "run_times": {"this_property": ["Our DFT code, r²SCAN DFPT permittivity and Born charges with their ground state (20 atoms, 54 k-points, further k-points of its own for the field's response): 86 s on 4 vCPUs (Intel Xeon Platinum 8259CL).", "Our DFT code, RPA@r²SCAN dielectric matrix at one q-point with its ground state (20 atoms, 2 k-points, 916 empty bands, 150 eV screening cutoff): 16 s on 16 vCPUs (AMD EPYC).", "Our DFT code, DD-RSH-CAM single point (20 atoms, 24 k-points): 34 s on 16 vCPUs (AMD EPYC).", "Our DFT code, DD-RSH-CAM's screened stand-in single point with band energies (20 atoms, 24 k-points, bands at 2 k-points): 46 s on 16 vCPUs (AMD EPYC).", "Our DFT code, r²SCAN single point (20 atoms, 54 k-points): 10 s on 4 vCPUs (AMD EPYC).", "Our DFT code, HSE06 single point with band energies (20 atoms, 24 k-points, bands at 2 k-points): 43 s on 16 vCPUs (AMD EPYC).", "Our DFT code, r²SCAN single point with band energies (20 atoms, 96 k-points, bands at 4 k-points): 16 s on 4 vCPUs (AMD EPYC).", "Our DFT code, r²SCAN DFPT Γ-point phonons, permittivity and Born charges with their ground state (20 atoms, 54 k-points, further k-points of its own for the field's response): 30 s on 16 vCPUs (AMD EPYC).", "pydefect, finite-size charge corrections, 18 runs: 2 to 3 s each on 4 vCPUs, summing to 48 s.", "Its runs, timed or not, include those on the perfect crystal, and the semilocal search for the defect's structures."]}}